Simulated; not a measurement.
{"formula": "Co2(SO4)3", "space_group": "R-3c", "property": "infrared spectrum", "method": {"name": "r²SCAN+U (U = 2.3 eV on Co), from the harmonic vibrations at Γ and the Born charges, with those charges from Berry phases, and with the electronic permittivity in HSE06", "program": "dft", "known_error": "In our tests of r²SCAN on 200 measured infrared and Raman lines of 41 crystals, half of the frequencies were within 1.6% and nine in ten within 7%, soft ones worst, but no intensity was compared with a measurement; none of those tests was on a magnet."}, "notes": ["In our tests HSE06's electronic permittivity was 5% below the measured one in MnO, and 7 to 25% below PBEsol+U's in four oxides.", "By symmetry, the optical modes are 8A1g + 17Eg, seen in Raman spectra alone; 8A2u + 16Eu, seen in infrared spectra alone; and 8A1u + 9A2g, seen in neither.", "Only a few kinds of bond are examined in naming a mode's motion, so it may also stretch others.", "The lines are at their harmonic, transverse frequencies, and a negative one is imaginary. Stability away from Γ wasn't calculated. Intensities are areas, averaged over directions and for a mole of the formula as it's written. A relative one has the largest as 100, and is null where symmetry forbids the line. Brackets give the direction of the field that is absorbed. Only the main shares of the kinetic energy are given.", "The remaining notes are on the crystal's structure and ground state.", "In our tests on oxides, the gap in r²SCAN with a U missed measured ones by 0.5 eV on average, and was about as often too wide as too narrow.", "r²SCAN+U can choose the wrong magnetic order, or give one to a crystal that really has none."], "caution": "Some of these results are doubtful; see the notes after them.", "values": {"infrared_active_lines": 24, "strongest_line_cm-1": null, "as_calculated_for_the_unstable_structure": {"strongest_line_cm-1": 1066, "its_intensity_km_per_mol": 10772, "total_intensity_km_per_mol": 27761, "highest_polar_longitudinal_frequency_cm-1": 1293, "lines": [{"frequency_cm-1": -173, "symmetry": "Eu (⊥ c)", "relative_intensity": 1, "raman_active": false, "kinetic_energy": "O 91%", "motion": "turns SO₄ groups"}, {"frequency_cm-1": -130, "symmetry": "Eg", "relative_intensity": null, "raman_active": true, "kinetic_energy": "O 94%"}, {"frequency_cm-1": 31, "symmetry": "A2g", "relative_intensity": null, "raman_active": false, "kinetic_energy": "O 100%", "motion": "turns SO₄ groups"}, {"frequency_cm-1": 41, "symmetry": "Eg", "relative_intensity": null, "raman_active": true, "kinetic_energy": "O 82%", "motion": "turns SO₄ groups"}, {"frequency_cm-1": 70, "symmetry": "Eu (⊥ c)", "relative_intensity": 0, "raman_active": false, "kinetic_energy": "O 82%, S 17%", "motion": "shifts SO₄ groups"}, {"frequency_cm-1": 108, "symmetry": "Eg", "relative_intensity": null, "raman_active": true, "kinetic_energy": "O 78%"}, {"frequency_cm-1": 111, "symmetry": "A2u (∥ c)", "relative_intensity": 0, "raman_active": false, "kinetic_energy": "O 99%", "motion": "turns SO₄ groups"}, {"frequency_cm-1": 115, "symmetry": "A1g", "relative_intensity": null, "raman_active": true, "kinetic_energy": "Co 48%, O 47%"}, {"frequency_cm-1": 126, "symmetry": "A1u", "relative_intensity": null, "raman_active": false, "kinetic_energy": "O 83%", "motion": "turns SO₄ groups"}, {"frequency_cm-1": 137, "symmetry": "A2g", "relative_intensity": null, "raman_active": false, "kinetic_energy": "O 47%, Co 29%, S 24%", "motion": "shifts SO₄ groups"}, {"frequency_cm-1": 138, "symmetry": "Eg", "relative_intensity": null, "raman_active": true, "kinetic_energy": "O 65%, S 23%", "motion": "shifts SO₄ groups"}, {"frequency_cm-1": 145, "symmetry": "A2u (∥ c)", "relative_intensity": 1, "raman_active": false, "kinetic_energy": "O 62%, S 26%", "motion": "shifts SO₄ groups"}, {"frequency_cm-1": 152, "symmetry": "Eu (⊥ c)", "relative_intensity": 0, "raman_active": false, "kinetic_energy": "O 68%, Co 25%", "motion": "turns SO₄ groups"}, {"frequency_cm-1": 164, "symmetry": "Eg", "relative_intensity": null, "raman_active": true, "kinetic_energy": "Co 44%, O 38%, S 18%"}, {"frequency_cm-1": 178, "symmetry": "A2u (∥ c)", "relative_intensity": 4, "raman_active": false, "kinetic_energy": "O 72%, Co 25%"}, {"frequency_cm-1": 178, "symmetry": "Eu (⊥ c)", "relative_intensity": 8, "raman_active": false, "kinetic_energy": "O 76%"}, {"frequency_cm-1": 178, "symmetry": "A2g", "relative_intensity": null, "raman_active": false, "kinetic_energy": "Co 50%, O 46%"}, {"frequency_cm-1": 186, "symmetry": "A1g", "relative_intensity": null, "raman_active": true, "kinetic_energy": "O 74%, S 16%"}, {"frequency_cm-1": 193, "symmetry": "Eg", "relative_intensity": null, "raman_active": true, "kinetic_energy": "O 93%", "motion": "turns SO₄ groups"}, {"frequency_cm-1": 195, "symmetry": "A2g", "relative_intensity": null, "raman_active": false, "kinetic_energy": "O 73%"}, {"frequency_cm-1": 195, "symmetry": "Eu (⊥ c)", "relative_intensity": 1, "raman_active": false, "kinetic_energy": "O 73%, Co 22%", "motion": "turns SO₄ groups"}, {"frequency_cm-1": 235, "symmetry": "Eu (⊥ c)", "relative_intensity": 12, "raman_active": false, "kinetic_energy": "Co 54%, O 44%"}, {"frequency_cm-1": 245, "symmetry": "A1u", "relative_intensity": null, "raman_active": false, "kinetic_energy": "O 73%, S 20%", "motion": "shifts SO₄ groups"}, {"frequency_cm-1": 260, "symmetry": "A1g", "relative_intensity": null, "raman_active": true, "kinetic_energy": "O 59%, Co 35%"}, {"frequency_cm-1": 267, "symmetry": "Eu (⊥ c)", "relative_intensity": 17, "raman_active": false, "kinetic_energy": "O 55%, Co 37%"}, {"frequency_cm-1": 277, "symmetry": "Eg", "relative_intensity": null, "raman_active": true, "kinetic_energy": "Co 78%, O 19%"}, {"frequency_cm-1": 285, "symmetry": "A1u", "relative_intensity": null, "raman_active": false, "kinetic_energy": "Co 69%, O 26%"}, {"frequency_cm-1": 302, "symmetry": "A2u (∥ c)", "relative_intensity": 11, "raman_active": false, "kinetic_energy": "O 68%, Co 30%", "motion": "stretches Co–O"}, {"frequency_cm-1": 313, "symmetry": "Eg", "relative_intensity": null, "raman_active": true, "kinetic_energy": "O 63%, Co 27%", "motion": "stretches Co–O"}, {"frequency_cm-1": 323, "symmetry": "A2g", "relative_intensity": null, "raman_active": false, "kinetic_energy": "O 76%, S 23%", "motion": "shifts SO₄ groups"}, {"frequency_cm-1": 391, "symmetry": "Eu (⊥ c)", "relative_intensity": 3, "raman_active": false, "kinetic_energy": "O 95%", "motion": "bends SO₄ groups"}, {"frequency_cm-1": 418, "symmetry": "Eg", "relative_intensity": null, "raman_active": true, "kinetic_energy": "O 97%", "motion": "bends SO₄ groups"}, {"frequency_cm-1": 426, "symmetry": "Eu (⊥ c)", "relative_intensity": 0, "raman_active": false, "kinetic_energy": "O 97%", "motion": "bends SO₄ groups"}, {"frequency_cm-1": 426, "symmetry": "A1g", "relative_intensity": null, "raman_active": true, "kinetic_energy": "O 97%", "motion": "bends SO₄ groups"}, {"frequency_cm-1": 432, "symmetry": "A1u", "relative_intensity": null, "raman_active": false, "kinetic_energy": "O 98%", "motion": "bends SO₄ groups"}, {"frequency_cm-1": 447, "symmetry": "Eg", "relative_intensity": null, "raman_active": true, "kinetic_energy": "O 96%", "motion": "bends SO₄ groups"}, {"frequency_cm-1": 458, "symmetry": "A1u", "relative_intensity": null, "raman_active": false, "kinetic_energy": "O 91%", "motion": "bends SO₄ groups"}, {"frequency_cm-1": 461, "symmetry": "A1g", "relative_intensity": null, "raman_active": true, "kinetic_energy": "O 97%", "motion": "bends SO₄ groups"}, {"frequency_cm-1": 545, "symmetry": "Eu (⊥ c)", "relative_intensity": 1, "raman_active": false, "kinetic_energy": "O 61%, S 37%", "motion": "bends SO₄ groups"}, {"frequency_cm-1": 546, "symmetry": "Eg", "relative_intensity": null, "raman_active": true, "kinetic_energy": "O 59%, S 41%", "motion": "bends SO₄ groups"}, {"frequency_cm-1": 565, "symmetry": "A2u (∥ c)", "relative_intensity": 0, "raman_active": false, "kinetic_energy": "O 61%, S 36%", "motion": "bends SO₄ groups"}, {"frequency_cm-1": 571, "symmetry": "A2g", "relative_intensity": null, "raman_active": false, "kinetic_energy": "O 66%, S 34%", "motion": "bends SO₄ groups"}, {"frequency_cm-1": 576, "symmetry": "Eu (⊥ c)", "relative_intensity": 0, "raman_active": false, "kinetic_energy": "O 67%, S 29%", "motion": "bends SO₄ groups"}, {"frequency_cm-1": 576, "symmetry": "Eg", "relative_intensity": null, "raman_active": true, "kinetic_energy": "O 68%, S 28%", "motion": "bends SO₄ groups"}, {"frequency_cm-1": 585, "symmetry": "A1g", "relative_intensity": null, "raman_active": true, "kinetic_energy": "O 69%, S 28%", "motion": "bends SO₄ groups"}, {"frequency_cm-1": 588, "symmetry": "A1u", "relative_intensity": null, "raman_active": false, "kinetic_energy": "O 69%, S 31%", "motion": "bends SO₄ groups"}, {"frequency_cm-1": 629, "symmetry": "Eg", "relative_intensity": null, "raman_active": true, "kinetic_energy": "O 70%, S 29%", "motion": "bends SO₄ groups"}, {"frequency_cm-1": 639, "symmetry": "A2u (∥ c)", "relative_intensity": 3, "raman_active": false, "kinetic_energy": "O 66%, S 34%", "motion": "bends SO₄ groups"}, {"frequency_cm-1": 655, "symmetry": "Eu (⊥ c)", "relative_intensity": 0, "raman_active": false, "kinetic_energy": "O 66%, S 30%", "motion": "bends SO₄ groups"}, {"frequency_cm-1": 666, "symmetry": "A2g", "relative_intensity": null, "raman_active": false, "kinetic_energy": "O 69%, S 26%", "motion": "bends SO₄ groups"}, {"frequency_cm-1": 924, "symmetry": "Eu (⊥ c)", "relative_intensity": 1, "raman_active": false, "kinetic_energy": "O 56%, S 44%", "motion": "stretches S–O antisymmetrically"}, {"frequency_cm-1": 949, "symmetry": "Eg", "relative_intensity": null, "raman_active": true, "kinetic_energy": "O 61%, S 39%", "motion": "stretches S–O antisymmetrically"}, {"frequency_cm-1": 1013, "symmetry": "Eg", "relative_intensity": null, "raman_active": true, "kinetic_energy": "O 61%, S 39%", "motion": "stretches S–O antisymmetrically"}, {"frequency_cm-1": 1050, "symmetry": "Eu (⊥ c)", "relative_intensity": 29, "raman_active": false, "kinetic_energy": "O 88%", "motion": "stretches S–O"}, {"frequency_cm-1": 1062, "symmetry": "Eg", "relative_intensity": null, "raman_active": true, "kinetic_energy": "O 98%", "motion": "stretches S–O symmetrically"}, {"frequency_cm-1": 1065, "symmetry": "A1u", "relative_intensity": null, "raman_active": false, "kinetic_energy": "O 99%", "motion": "stretches S–O symmetrically"}, {"frequency_cm-1": 1066, "symmetry": "Eu (⊥ c)", "relative_intensity": 100, "raman_active": false, "kinetic_energy": "O 72%, S 28%", "motion": "stretches S–O antisymmetrically"}, {"frequency_cm-1": 1067, "symmetry": "A2u (∥ c)", "relative_intensity": 48, "raman_active": false, "kinetic_energy": "O 60%, S 40%", "motion": "stretches S–O antisymmetrically"}, {"frequency_cm-1": 1074, "symmetry": "A1g", "relative_intensity": null, "raman_active": true, "kinetic_energy": "O 80%, S 19%", "motion": "stretches S–O"}, {"frequency_cm-1": 1080, "symmetry": "A1g", "relative_intensity": null, "raman_active": true, "kinetic_energy": "O 77%, S 23%", "motion": "stretches S–O"}, {"frequency_cm-1": 1087, "symmetry": "Eg", "relative_intensity": null, "raman_active": true, "kinetic_energy": "O 58%, S 42%", "motion": "stretches S–O antisymmetrically"}, {"frequency_cm-1": 1089, "symmetry": "Eu (⊥ c)", "relative_intensity": 8, "raman_active": false, "kinetic_energy": "O 60%, S 39%", "motion": "stretches S–O antisymmetrically"}, {"frequency_cm-1": 1099, "symmetry": "A2g", "relative_intensity": null, "raman_active": false, "kinetic_energy": "O 62%, S 37%", "motion": "stretches S–O antisymmetrically"}, {"frequency_cm-1": 1220, "symmetry": "A2g", "relative_intensity": null, "raman_active": false, "kinetic_energy": "O 61%, S 39%", "motion": "stretches S–O antisymmetrically"}, {"frequency_cm-1": 1221, "symmetry": "A1u", "relative_intensity": null, "raman_active": false, "kinetic_energy": "O 61%, S 39%", "motion": "stretches S–O antisymmetrically"}, {"frequency_cm-1": 1222, "symmetry": "A2u (∥ c)", "relative_intensity": 7, "raman_active": false, "kinetic_energy": "O 65%, S 35%", "motion": "stretches S–O antisymmetrically"}]}}, "structure": {"cell": {"a": 8.523, "c": 20.831}, "sites": [["Co", "12c", 0, 0, 0.1412], ["S", "18e", 0.2925, 0, 0.25], ["O", "36f", 0.009, 0.201, 0.1914], ["O", "36f", 0.0226, 0.193, 0.9167]], "relaxed_in": "r²SCAN+U (U = 2.3 eV on Co)", "starting_structure": "a calculated one from the Alexandria database"}, "ground_state": {"method": "r²SCAN+U", "program": "dft", "energy_above_hull_meV_per_atom": 42, "magnetic_order": "antiferromagnetic", "kind_of_order_is_decided_in_this_method": false}, "notes_on_the_results": {"notes": ["No line or strength counts as a value, since the structure is unstable.", "The Born charges, as means over directions and each element's atoms, are 5.02 for Co, 5.57 for S and −2.23 for O. A line's dipole needn't follow from the mean Born charges, since their principal values run from 4.46 to 6.52 for S and from −4.66 to −0.96 for O.", "An imaginary frequency means that in r²SCAN+U the crystal would distort along that vibration. Moving the atoms along the vibration at 173i cm⁻¹ would lower the space group to Cc or C2, or further, depending on how its components are combined.", "The remaining notes are on the crystal's structure and ground state.", "Another structure of this formula, one built by analogy with a form of Fe₂S₃O₁₂, in space group P-1, lies 13 meV per atom below the crystal."]}, "run_times": {"this_property": ["r²SCAN+U finite-difference Γ-point phonons with their ground state (34 atoms, 4×4×4 k-mesh, spin-polarised): 66 min on 16 vCPUs (AMD EPYC).", "r²SCAN+U single point with Berry-phase polarisation, 18 runs (34 atoms, 5×5×5 k-mesh, spin-polarised): 36 s to 4.1 min each on 16 vCPUs, summing to 45 min.", "HSE06 single point (34 atoms, 3×3×3 k-mesh, spin-polarised): 4.5 min on 16 vCPUs (Intel Xeon).", "HSE06 DFPT permittivity and Born charges with their ground state (34 atoms, 3×3×3 k-mesh, further k-points of its own for the field's response, spin-polarised): 9.3 min on 32 vCPUs (Intel Xeon).", "Together these used 36 vCPU-hours."]}}